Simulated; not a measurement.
{"formula": "Ba8IrPdAu2", "space_group": "P2/m", "property": "electric field gradients and quadrupole couplings", "method": {"name": "r²SCAN", "program": "our DFT code", "known_error": "These runs use's own PAW data, which differ from the ground state's."}, "notes": ["The gradients are for atoms at rest. Vzz is the tensor's principal value of largest size. A coupling is the size of eQVzz/h, for the isotope's tabulated quadrupole moment Q (Stone, IAEA, INDC(NDS)-0833, 2021). A site's number counts its element's sites in the structure's order.", "Spin–orbit coupling is left out, which can move the gradients at and beside Ir and Au. In our tests it moved some heavy elements' by next to nothing, and Bi's in Bi₂Se₃ by over half.", "At Ba1, Ba2, Ba3, Ir and Pd, a coarser mesh of k-points may change the gradient by up to a quarter, or by 0.04 × 10²¹ V/m² where it is small."], "caution": "Some of these results are doubtful; see the notes after them.", "values": {"sites": {"Ba1": {"Vzz_1e21_V_per_m2": -4.46, "asymmetry": 0.75, "isotope": "137Ba", "quadrupole_coupling_size_MHz": 25.4, "highest_NQR_line_MHz": 13.9}, "Ba2": {"Vzz_1e21_V_per_m2": 4.25, "asymmetry": 0.95, "isotope": "137Ba", "quadrupole_coupling_size_MHz": 24.2, "highest_NQR_line_MHz": 13.8}, "Ba3": {"Vzz_1e21_V_per_m2": 5.66, "asymmetry": 0.35, "isotope": "137Ba", "quadrupole_coupling_size_MHz": 32.3, "highest_NQR_line_MHz": 16.5}, "Ir": {"Vzz_1e21_V_per_m2": -4.87, "asymmetry": 0.3, "isotope": "191Ir", "quadrupole_coupling_size_MHz": 96.0, "highest_NQR_line_MHz": 48.7}, "Pd": {"Vzz_1e21_V_per_m2": -4.08, "asymmetry": 0.11, "isotope": "105Pd", "quadrupole_coupling_size_MHz": 65.2, "highest_NQR_line_MHz": 19.5}, "Au": {"Vzz_1e21_V_per_m2": 8.01, "asymmetry": 0.48, "Vzz_axis": "along b", "isotope": "197Au", "quadrupole_coupling_size_MHz": 106, "highest_NQR_line_MHz": 54.9}}}, "structure": {"cell": {"a": 7.6, "b": 9.44, "c": 7.677, "beta": 90.55}, "sites": [["Ba", "2m", 0.2707, 0, 0.2963], ["Ba", "2n", 0.2807, 0.5, 0.3064], ["Ba", "4o", 0.2035, 0.2401, 0.8199], ["Ir", "1a", 0, 0, 0], ["Pd", "1b", 0, 0.5, 0], ["Au", "2l", 0.5, 0.2477, 0.5]], "relaxed_in": "r²SCAN", "starting_structure": "a calculated one from the Alexandria database"}, "ground_state": {"method": "r²SCAN", "program": "our DFT code", "energy_above_hull_meV_per_atom": null, "magnetic_order": "none"}, "notes_on_the_results": {"notes": ["By Löwdin's projections in our DFT code, Au's d orbitals hold 9.71 electrons, and dxy + dx²−y² − (dxz + dyz)/2 − dz² is 0.00, with z along the axis of Vzz. These counts move charge from anions to cations, so they compare only between sites with like neighbours, and to about 0.03 electron. A positive imbalance makes Vzz more positive, but uneven p orbitals, which aren't counted, often outweigh it.", "The gradient at Pd is what is left of large parts that cancel. In our repeats of gradients over 0.3 × 10²¹ V/m² that passed our other checks, our DFT code's and VASP's sizes differed by over a quarter at 3 of 36 sites of Pd.", "The gradient at Au is less sure than the known error says. Those of linear gold(I) were 11 to 38% too small, and those of square-planar gold(III) up to 1.9 mm/s off, most of all where the measured one is near zero.", "The gradient at Ir is less sure than the known error says.", "Where the asymmetry is near 1, Vzz's sign and axis say little.", "The remaining notes are on the crystal's structure and ground state.", "We don't give the energy above the hull, which is in doubt."]}, "run_times": {"this_property": ["Our DFT code, r²SCAN single point with electric field gradients (12 atoms, 360 k-points): 2.9 min on 4 vCPUs (Intel Xeon).", "Our DFT code, r²SCAN single point with electric field gradients on a coarser k-mesh as a check (12 atoms, 160 k-points): 2.5 min on 4 vCPUs (Intel Xeon).", "Our DFT code, r²SCAN single point (12 atoms, 160 k-points): 29 s on 16 vCPUs (AMD EPYC).", "Together these used 29 vCPU-minutes."]}}